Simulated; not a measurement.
{"formula": "La3BeAlS7", "space_group": "P6_3", "property": "effective masses", "method": {"name": "r²SCAN without spin–orbit coupling or phonons, as the bare bands' conductivity masses, averaged over each edge's carriers at 300 K", "program": "The DFT code and BoltzTraP2 26.3.1", "known_error": "In our tests against HSE06 with spin–orbit coupling, r²SCAN's mean masses were 8% off for the electrons of 12 semiconductors and 13% off for the holes of nine, which were mostly too light."}, "notes": ["A carrier's mass is the harmonic mean over directions.", "The distance to the next band is the least at one k-point, among the states within 0.1 eV of the edge.", "The remaining notes are on the crystal's structure and ground state.", "The gap in r²SCAN is typically 20 to 30% too narrow, by our tests."], "values": {"electron_mass_mₑ": 1.2, "electron_masses_by_direction_mₑ": {"in the ab plane": 0.98, "along c": 2.4}, "electron_density_of_states_mass_mₑ": 2.0, "effective_density_of_conduction_states_at_300_K_per_cm3": 7.1e+19, "conduction_bottom_at": "K", "distance_to_the_next_conduction_band_eV": 0.1, "hole_mass_mₑ": 1.1, "hole_masses_by_direction_mₑ": {"in the ab plane": 1.8, "along c": 0.68}, "hole_density_of_states_mass_mₑ": 1.2, "effective_density_of_valence_states_at_300_K_per_cm3": 3.1e+19, "valence_top_at": "Γ", "distance_to_the_next_valence_band_eV": 0.03}, "structure": {"cell": {"a": 10.198, "c": 5.989}, "sites": [["La", "6c", 0.1411, 0.3916, 0], ["Be", "2b", "1/3", "2/3", 0.4126], ["Al", "2a", 0, 0, 0.2956], ["S", "2b", "1/3", "2/3", 0.7633], ["S", "6c", 0.0785, 0.2153, 0.5527], ["S", "6c", 0.1125, 0.5925, 0.2845]], "relaxed_in": "r²SCAN", "starting_structure": "a calculated one from the Materials Project"}, "ground_state": {"method": "r²SCAN", "program": "dft", "energy_above_hull_meV_per_atom": 66, "magnetic_order": "none"}, "notes_on_the_results": {"notes": ["The remaining notes are on the crystal's structure and ground state.", "The crystal lies 66 meV per atom above another structure of this formula, one from the Materials Project in space group P6_3 too but with its atoms arranged differently."]}, "run_times": {"this_property": ["r²SCAN single point with band energies, 5 runs (24 atoms, 36 k-points): from 16 s (bands at 16 k-points) to 2.0 min (bands at 320 k-points) on 16 vCPUs (AMD EPYC), summing to 6.1 min.", "r²SCAN single point with band energies (24 atoms, 36 k-points, bands at 5 k-points): 39 s on 4 vCPUs (AMD EPYC).", "BoltzTraP2, band interpolation and Boltzmann transport (24 atoms, 7 bands, 226 irreducible k-points): 8 s on 4 vCPUs (AMD EPYC).", "Together these used 1.7 vCPU-hours."]}}